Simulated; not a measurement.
{"formula": "Hf2V2Ru", "space_group": "I4/mmm", "property": "Mössbauer parameters", "of": {"nucleus": "99Ru"}, "method": {"name": "r²SCAN", "program": "dft", "known_error": "In our tests its isomer shifts missed 11 measured ones by 0.06 mm/s on average, of a range of 1.9."}, "notes": ["The parameters are for atoms at rest. Velocities are for the γ ray of 89.4 keV. The coupling is eQVzz, for the excited level's tabulated quadrupole moment Q of +231 mb (Stone, IAEA, INDC(NDS)-0833, 2021).", "The hyperfine field rests on the calculated magnetic order, leaves out its orbital and dipolar parts, which can be as large, and isn't given as a value. In our tests on two oxides, with parallel spins, it was 0.9 and 2.9 times the measured one.", "The isomer shift is against Ru metal, from the density at the nucleus by a straight line that is fitted to the measured shifts of 11 sites. Four of those are complex ions, which we calculated in salts of our own choice. We haven't compared this nucleus's calculated couplings with measured ones.", "Spin–orbit coupling is left out, which can move the gradients at and beside Hf. In our tests it moved some heavy elements' by next to nothing, and Bi's in Bi₂Se₃ by over half.", "The gradients are those of the magnetic state, whose order, uneven filling of the orbitals or slight distortion can give a site a gradient or an asymmetry that the structure's symmetry forbids.", "The remaining notes are on the crystal's structure and ground state.", "r²SCAN can give a metal moments that are too large, or that the real one lacks, and can choose the wrong order.", "r²SCAN's large moments on V made several metals' volumes over 5% too large in our tests."], "caution": "The crystal's structure or ground state is in some doubt; see the notes after the results.", "structure": {"cell": {"a": 3.227, "c": 16.312}, "sites": [["Hf", "4e", 0, 0, 0.4012], ["V", "4e", 0, 0, 0.2058], ["Ru", "2a", 0, 0, 0]], "relaxed_in": "r²SCAN", "starting_structure": "a guess, made by putting other elements into a known structure and scaling its cell"}, "values": {"sites": {"Ru": {"isomer_shift_mm_per_s": -0.06, "quadrupole_coupling_mm_per_s": -0.19, "Vzz_1e21_V_per_m2": -2.43, "asymmetry": 0.31, "Vzz_axis": "along c", "contact_hyperfine_field_T": null}}}, "ground_state": {"method": "r²SCAN", "program": "dft", "energy_above_hull_meV_per_atom": 44, "magnetic_order": "antiferromagnetic"}, "notes_on_the_results": {"notes": ["At Ru the calculation gives a contact hyperfine field of zero.", "By Löwdin's projections, Ru's d orbitals hold 7.43 electrons, and dxy + dx²−y² − (dxz + dyz)/2 − dz² is +0.02, with z along the axis of Vzz. These counts move charge from anions to cations, so they compare only between sites with like neighbours, and to about 0.03 electron. A positive imbalance makes Vzz more positive, but uneven p orbitals, which aren't counted, often outweigh it.", "The remaining notes are on the crystal's structure and ground state.", "In its magnetic order, a distortion strains the crystal by up to 0.8%, which is averaged out in the structure that is given."]}, "run_times": {"this_property": ["r²SCAN single point with electric field gradients, 2 runs (10 atoms, spin-polarised): 48 s (1,050 k-points) and 69 s (2,250 k-points) on 16 vCPUs (AMD EPYC).", "r²SCAN single point (10 atoms, 540 k-points, spin-polarised): 42 s on 16 vCPUs (AMD EPYC).", "Together these used 42 vCPU-minutes."]}}